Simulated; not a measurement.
{"formula": "CdIn2Se4", "space_group": "I-42m", "property": "electronic permittivity and Born charges", "method": {"name": "HSE06 perturbation theory, with the ions held, on the structure from r²SCAN+rVV10", "program": "dft", "known_error": "In our tests of HSE06 on 19 crystals without moments, the electronic permittivity was typically 2% from the measured one, and at worst 35% too low."}, "notes": ["Those differ slightly, which adds to the error of any difference between the runs, and can by itself fail a check.", "The indices and the reflectance, at normal incidence, hold well below the gap and above the vibrations, and the polarisability is by Clausius and Mossotti's relation. A single permittivity is a mean over directions, and the single index and the reflectance follow from the mean electronic permittivity. The principal indices are listed lowest first, and the birefringence is their spread.", "Tensors have x along a and y in the plane of a and b, and a Born tensor is that of the atom at its site's listed position, with a row for each direction of the field.", "The structure's stability wasn't tested in HSE06.", "The remaining notes are on the crystal's structure and ground state.", "The gap in r²SCAN+rVV10 is typically 20 to 30% too narrow, by our tests."], "caution": "Some of these results are doubtful; see the notes after them.", "values": {"electronic_permittivity": 6.49, "refractive_index": 2.55, "principal_refractive_indices": [2.519, 2.561, 2.561], "birefringence": 0.042, "reflectance_below_the_gap": 0.19, "electronic_polarisability_Å3_per_formula_unit": 30.7, "electronic_permittivity_tensor": [[6.56, 0, 0], [0, 6.56, 0], [0, 0, 6.35]], "born_charges_e": [{"site": "Cd", "mean": 2.22, "tensor": [[2.03, 0, 0], [0, 2.03, 0], [0, 0, 2.58]]}, {"site": "In", "mean": 2.8, "tensor": [[2.99, -0.46, 0], [0.46, 2.99, 0], [0, 0, 2.41]]}, {"site": "Se", "mean": -1.95, "tensor": [[-2.0, 0.63, -0.36], [0.63, -2.0, -0.36], [-0.31, -0.31, -1.85]]}]}, "structure": {"cell": {"a": 5.789, "c": 11.852}, "sites": [["Cd", "2a", 0, 0, 0], ["In", "4d", 0, 0.5, 0.25], ["Se", "8i", 0.2226, 0.2226, 0.3845]], "relaxed_in": "r²SCAN+rVV10", "starting_structure": "a calculated one from the Materials Project"}, "ground_state": {"method": "r²SCAN+rVV10", "program": "dft", "energy_above_hull_meV_per_atom": 0, "magnetic_order": "none"}, "notes_on_the_results": {"notes": ["The field's k-mesh was a little too coarse. So HSE06's response is corrected by two thirds of the change that r²SCAN shows from that mesh to a converged one, since HSE06's electronic permittivity changed by about that share in our tests. Uncorrected, the mean electronic permittivity is 6.27.", "Where the gap without exact exchange is narrow or closed, as it is here, HSE06's electronic permittivity can be far off."]}, "run_times": {"this_property": ["HSE06 single point (7 atoms, 36 k-points): 16 s on 16 vCPUs (AMD EPYC).", "HSE06 DFPT permittivity and Born charges with their ground state (7 atoms, 36 k-points): 13 min on 16 vCPUs (AMD EPYC).", "r²SCAN DFPT permittivity and Born charges with their ground state (7 atoms, 36 k-points): 2.9 min on 4 vCPUs (AMD EPYC).", "r²SCAN DFPT permittivity and Born charges with their ground state (7 atoms, 147 k-points, further k-points of its own for the field's response): 3.1 min on 4 vCPUs (Intel Xeon Platinum 8259CL).", "Together these used 4.0 vCPU-hours."]}}